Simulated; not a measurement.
{"formula": "ZrCoBi", "space_group": "F-43m", "property": "phonon-limited carrier mobility", "of": {"carriers": "electrons"}, "method": {"name": "Iterated Boltzmann equation with all phonons and electron–phonon matrix elements in PBEsol at the structure given, dipoles and quadrupoles included, on bands that our own script fitted to HSE06's, with spin–orbit coupling in the bands but not in the permittivities", "program": "ABINIT 10.8.3, and our DFT code for HSE06's bands", "known_error": "It leaves out defects, dopants and two-phonon scattering, and in our tests on ten mobilities it gave 0.7 to 3.2 times the measured value, and typically 1.7 times."}, "notes": ["Spin–orbit coupling, which the permittivities lack, can bring the bands' edges up to about 1 eV closer with so heavy an element, so the electronic permittivity may be too low."], "caution": "Some of these results are doubtful; see the notes after them.", "structure": {"cell": {"a": 6.184}, "sites": [["Zr", "4a", 0, 0, 0], ["Co", "4c", 0.25, 0.25, 0.25], ["Bi", "4b", 0.5, 0.5, 0.5]], "relaxed_in": "r²SCAN", "starting_structure": "a calculated one from the Materials Project"}, "values": {"drift_mobility_300K_cm2_per_V_s": 67, "weighted_mobility_300K_cm2_per_V_s": 420, "diffusion_coefficient_300K_cm2_per_s": 1.7, "momentum_relaxation_time_300K_fs": 49, "acoustic_branches_share_of_resistance_to_nearest_5_percent": null, "conductivity_mass_300K_in_electron_masses": 1.3, "density_of_states_mass_of_all_valleys_300K_in_electron_masses": 3.4, "effective_density_of_states_300K_1e19_per_cm3": 16, "modelled_seebeck_coefficient_at_1e18_per_cm3_300K_microvolt_per_K": -580, "modelled_highest_power_factor_300K_microwatt_per_cm_K2": 34, "electronic_permittivity": 17.8, "static_permittivity": 27.6, "highest_phonon_energy_meV": 33}, "ground_state": {"method": "r²SCAN", "program": "our DFT code", "energy_above_hull_meV_per_atom": 0, "magnetic_order": "none"}, "notes_on_the_results": {"notes": ["The mobility isn't shown to be converged with the carriers' mesh of wavevectors.", "The power factor isn't converged with the carriers' mesh of wavevectors.", "The electrons lie in three valleys at X.", "The acoustic phonons (the three lowest branches) cause about 10% of the resistance, as found by a run with them alone.", "The permittivities are PBEsol's, with its gap widened by 0.50 eV, as much as HSE06 widens it between PBEsol's edges. 1/ε∞ − 1/ε₀, together with the polar phonons' energy, sets how strongly those of long wavelength scatter. At shorter wavelengths the scattering keeps more of PBEsol's own screening.", "The Seebeck coefficient and the power factor are from a model with these carriers alone, in which the conductivity is a power of the energy, fitted to the Boltzmann equation's solution. The power factor is the highest within the doping that the model covers, at about 10²⁰ per cm³. The model leaves out scattering by dopants, screening by their carriers, and phonon drag. In our tests on 19 samples of seven crystals, within the doping that it covers, it gave 0.3 to 1.4 times the measured Seebeck coefficients, and typically 0.8 times. It gave 1.2 to 6 times four measured power factors. With a third as many wavevectors the power factor is 43% higher, so it isn't converged and is probably too high.", "With PBEsol's own bands (conductivity mass 1.8 mₑ) and electronic permittivity (20.5), the mobility would be about 0.55 times as high. With a third as many wavevectors for the carriers, the mobility is 34% higher, so the value isn't converged. That coarser mesh, or one like it, gave the acoustic phonons' share and the values on PBEsol's own bands, which may be far off, so the share isn't among the values.", "The remaining notes are on the crystal's structure and ground state.", "Spin–orbit coupling narrows the gap in r²SCAN little, if at all. In our tests on such compounds of Pb, Bi or Po, that gap was typically 20 to 30% narrower than HSE06's, which may itself be too wide."]}, "run_times": {"this_property": ["ABINIT, PBEsol search for band valleys with its ground state (3 atoms, bands with spin–orbit coupling): 4.5 min on 32 vCPUs (AMD EPYC).", "ABINIT, PBEsol DFPT electron–phonon coupling with its ground state and iterative Boltzmann mobilities (3 atoms, 4×4×4 q-mesh, k-meshes up to 24×24×24 near the band edge, bands with spin–orbit coupling): 45 min on 60 vCPUs (AMD EPYC)."]}}